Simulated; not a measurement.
{"formula": "CsTaB2O6", "space_group": "Pmn2_1", "property": "point defect", "of": {"defect": "Ba on Cs's site"}, "method": {"name": "r²SCAN supercell at one k-point, searched from several starting structures in PBEsol, corrected for its size, and set against HSE06's band edges", "program": "VASP 6.6.1, with our DFT code for the band edges and the permittivity, and pydefect 0.10.1 for the correction"}, "notes": ["Charges from +1 to −1 were calculated, in a supercell of 80 atoms whose images lie 10.9 Å apart. There, at one mean-value k-point, away from Γ, VASP relaxed ten defect structures with PBEsol, and then, with r²SCAN, the best at each charge that the defect held. A relaxation stops, often at its first step in the second functional, once it is predicted to gain under 4 meV more in the first or 8 meV in the second, and that gain is counted. One that runs out of steps may have up to 50 meV left. The size correction (after Kumagai and Oba) uses a static permittivity of 10 to 22 by axis.", "The band edges are HSE06's, by our DFT code, 4.9 eV apart. Aligned by the mean electrostatic potential, HSE06's valence-band top lies 0.74 eV below r²SCAN's, and its conduction-band bottom 0.24 eV above r²SCAN's, whose gap is 3.95 eV with the supercell's settings. These values leave out spin–orbit coupling, which narrows the ground state's gap by 0.05 eV. Unless it is said below, a deep level stays put while those edges move, so its depth changes by that edge's shift.", "Only the nearest neighbours are listed, so longer bonds may be left out.", "The remaining notes are on the crystal's structure and ground state.", "In a wide-gap oxide of Ti, V, Nb, Ta, Mo or W, the gap in r²SCAN is typically 0 to 15% below the measured edge of absorption, by our tests."], "caution": "Some of these results are doubtful; see the notes after them.", "values": {"stable_charges": null, "transition_levels": null, "formation_energy_with_fermi_level_at_valence_band_top_eV": null, "formation_energy_with_fermi_level_in_mid_gap_eV": null}, "structure": {"cell": {"a": 7.606, "b": 3.91, "c": 9.834}, "sites": [["Cs", "2a", 0, -0.0164, 0], ["Ta", "2a", 0, 0.5592, 0.3852], ["B", "4b", 0.1626, 0.4938, 0.6741], ["O", "2a", 0, 0.0382, 0.3827], ["O", "2a", 0, 0.4806, 0.7402], ["O", "4b", 0.1756, 0.5334, 0.5378], ["O", "4b", 0.1914, 0.5368, 0.2517]], "relaxed_in": "r²SCAN", "starting_structure": "a measured one from the Crystallography Open Database"}, "ground_state": {"method": "r²SCAN", "program": "our DFT code", "energy_above_hull_meV_per_atom": 0, "magnetic_order": "none"}, "notes_on_the_results": {"notes": ["The defect's levels aren't settled, since at a charge of −1 the whole cell rearranged. Started from the same rearrangement, the perfect supercell gains nothing that matters in PBEsol, so the rearrangement is the defect's own, and reaches too far for this cell.", "The study goes on without counting those runs of the defect, so none of the numbers below is settled. That leaves no calculated state at a charge of −1, though one there may be stable. It may lie far lower, so any formation energy below may be far too high, and any charge beyond those that were calculated is a guess. As the Fermi level rises through the gap, the defect's charge goes from +1 to 0. (+1/0) lies 4.57 eV above the valence-band top and 0.37 eV below the conduction-band bottom: its electron traps itself on a single Ta (one with 6 O neighbours). That comes from the closed shell's own orbital, counted from the band edge, which avoids the self-interaction that spreads such a carrier. This level moves with that edge, so HSE06's shift is no part of its depth.", "At a charge of +1, it has 9 O at 2.89 to 3.15 Å and 4 B at 3.32 to 3.35 Å, where Cs had 11 O at 3.13 to 3.77 Å and 4 B at 3.61 to 3.70 Å (of which 2 O are now 3.63 to 3.74 Å away), and lies 0.6 Å off the site. At a charge of 0 the defect has the trapped electron. 51% of its orbital is on one Ta, with 25% in all on two more Ta nearby. The first Ta's 6 bonds to O, of 1.90 to 2.00 Å, change by between −0.01 and +0.09 Å.", "Formation energy, not settled: −0.73 eV with the Fermi level in mid-gap (−3.20 eV at the valence-band top and 1.37 eV at the conduction-band bottom), under the conditions of growth that favour the defect most, with chemical potentials, counted from the elements at 0 K, of −3.26 eV for Ba and −1.57 eV for Cs, in equilibrium with solid TaB from the Materials Project, solid BaTa₂O₆ (structure by analogy) and solid CsBaB₇O₁₂. Where the energy is below zero, the defect would form until it had moved the Fermi level.", "At a charge of 0 the defect can capture a hole from the valence-band top, which frees 4.57 eV. Its luminescence isn't settled, since its levels aren't, so these numbers are only for information. The atoms then move, by 1.9 amu^½ Å in mass-weighted distance, and give 0.65 eV to phonons, so the emission peaks at 3.91 eV. Of that relaxation, 0.38 eV is the correction for the cell's size, mostly for the ions' polarisation beyond it. The motion and its forces are only those within the cell. By the forces that set off that motion, the phonons' mean energy is 110 meV, and so the Huang–Rhys factor is 6.0. That makes the band 0.63 eV wide at half its height in the cold, and 0.64 eV at 300 K. The two states' parabolas cross 5.9 eV up, which is the classical barrier to capture without light. Any error in HSE06's gap passes into these energies.", "At a charge of −1 at least one starting structure didn't settle, or rearranged the whole cell, and is left out. At a charge of −1 the extra electrons spread widely from each of the search's usual starting structures that settled in PBEsol, whose conduction band lies too low. So four distorted starting structures were relaxed again at a k-point where that band lies 0.08 eV higher. None gave a settled structure with those electrons localised in the gap. A DX centre isn't ruled out."], "on_the_method": {"known_error": "Twenty donors' levels were 0.15 eV from measured ones on average, but the seven deeper than 0.1 eV were 0.4 off and the worst 1.4; formation energies were 0.5 eV off for Schottky and Frenkel pairs, nearly all in halides, and a like calculation of neutral oxygen vacancies was 0.8 eV off."}}, "run_times": {"this_property": ["Our DFT code, r²SCAN single point (20 atoms, 36 k-points): 14 s on 4 vCPUs (AMD EPYC).", "Our DFT code, HSE06 single point with band energies (20 atoms, 20 k-points, bands at 3 k-points): 68 s on 16 vCPUs (AMD EPYC).", "Our DFT code, r²SCAN single point with band energies (20 atoms, 72 k-points, bands at 4 k-points): 21 s on 4 vCPUs (AMD EPYC).", "Our DFT code, r²SCAN DFPT Γ-point phonons, permittivity and Born charges with their ground state (20 atoms, 36 k-points, further k-points of its own for the field's response): 64 s on 16 vCPUs (AMD EPYC).", "pydefect, finite-size charge corrections, 17 runs: 2 to 4 s each on 4 vCPUs, summing to 46 s.", "Its runs, timed or not, include those on the perfect crystal, and any on an element, but not those behind its hull of competing phases."]}}